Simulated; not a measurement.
{"formula": "B", "space_group": "R-3m", "property": "surface energy and band edges", "of": {"face": "(0 0 0 1)", "termination": "B, with B at 1.06 Å and B at 2.51 Å beneath it as cut"}, "method": {"name": "r²SCAN on a slab, with HSE06 for the band edges that are marked so", "program": "dft", "known_error": "In our tests on ten faces, ionisation energies were on average 0.4 eV off in HSE06 and 0.8 in r²SCAN, and up to 1.1 and 1.7 too low (MgO), and seven faces' affinities 0.3 and 0.4 eV off on average, and up to 0.9 and 1.2; the surface energy is untested."}, "notes": ["The band edges given are the crystal's own.", "Broken B–B bonds may be left dangling, and a face that rebonds can have a far lower energy and other band edges.", "The surface stress is rough: in our test on one face of a metal, it went from 0.8 to 1.9 N/m with the mesh and the thickness.", "The cut breaks 57.7 B–B (1.77 to 1.79 Å) bonds per nm², for the two new faces together.", "The slab is bare and stoichiometric. A learned potential (PET-OMat) chose its cut and starting positions, from which r²SCAN relaxed it, with its middle held. A reconstruction may have been missed.", "The remaining notes are on the crystal's structure and ground state.", "The gap in r²SCAN is typically 20 to 30% too narrow, by our tests."], "caution": "Some of these results are doubtful; see the notes after them.", "structure": {"cell": {"a": 4.899, "c": 12.514}, "sites": [["B", "18h", 0.1185, 0.8815, 0.3914], ["B", "18h", 0.1371, 0.8629, 0.1424]], "relaxed_in": "r²SCAN", "starting_structure": "a measured one from the Crystallography Open Database", "slab": {"atoms": 60, "thickness_A": 20.9, "surface_cell": {"a": 4.9, "b": 4.9, "gamma": 120.0}}}, "values": {"surface_energy_J_per_m2": 3.65, "ionisation_energy_eV": 5.84, "electron_affinity_eV": 4.23, "ionisation_energy_hse06_eV": 6.05, "electron_affinity_hse06_eV": 3.95, "work_function_eV": 6.0, "gap_at_face_eV": 0.0, "tensile_surface_stress_averaged_over_directions_N_per_m": 1.6, "outer_atoms_move_out_from_slab_middle_A": {"B": -0.37}}, "measured": ["Measured on B (amorphous): work function 4.45 eV.", "Measured on B (phase not stated): work function 4.45 eV (relatively uncertain value, thermionic emission).", "Measured on B (phase not stated): work function 4.5 eV (photoelectric)."], "ground_state": {"method": "r²SCAN", "program": "dft", "energy_above_hull_meV_per_atom": 0, "magnetic_order": "none"}, "notes_on_the_results": {"notes": ["The face has states of its own at the Fermi level. Moments or a larger reconstruction could open a gap and lower the energy.", "In the slab's middle the Fermi level lies 0.2 eV under the crystal's gap. In a thick crystal, charge would pass between the face and the inside and bend the bands, so the ionisation energy and the affinity may be too low by about as much.", "HSE06 was run on a mesh that is coarse for a slab with no gap, so its band edges are less sure.", "The remaining notes are on the crystal's structure and ground state.", "Learned potentials relaxed some other structures of this formula and put them higher, and DFT didn't calculate them, so one may still be lower."]}, "run_times": {"this_property": ["The learned potential PET-OMat, screening and relaxations of candidate slabs, 4 runs (at most 128 atoms): from 88 s (1 face) to 10 min (13 faces) on 16 vCPUs (AMD EPYC), summing to 15 min.", "r²SCAN relaxation in a fixed cell, 9 runs (cell with vacuum): from 20 s (36 atoms, 16 k-points, 5 steps) to 3.5 min (60 atoms, 48 k-points, 9 steps) on 16 vCPUs, summing to 12 min.", "r²SCAN single point, 10 runs: from 9 s (36 atoms, 144 k-points, cell with vacuum) to 72 s (84 atoms, 96 k-points, cell with vacuum) on 16 vCPUs, summing to 4.4 min.", "r²SCAN single point, 2 runs (36 atoms, 25 k-points, cell with vacuum): 13 to 25 s each on 4 vCPUs.", "HSE06 single point with band energies (12 atoms, 5×5×5 k-mesh, bands at 5 k-points): 18 s on 16 vCPUs (Intel Xeon).", "r²SCAN single point with band energies, 2 runs (12 atoms, bands at 1 k-point): 2 s (108 k-points) and 5 s (5×5×5 k-mesh) on 4 vCPUs (AMD EPYC).", "HSE06 single point, 3 runs (cell with vacuum): from 44 s (36 atoms, 25 k-points) to 4.0 min (60 atoms, 15 k-points) on 16 vCPUs, summing to 7.0 min.", "Together these used 11 vCPU-hours.", "These runs were for 3 cuts of its faces together."]}}